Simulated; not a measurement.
{"formula": "Sr3CaHf4O12", "space_group": "Pm", "property": "band gap under pressure", "method": {"name": "r²SCAN, from cells of slightly less and more volume with the shape and atoms relaxed, at 0 K", "program": "dft", "known_error": "In our tests of r²SCAN on nine mostly stiff crystals without moments, the gap's dE/d ln V was on average 1.0 eV from the measured one and its dE/dP 7 meV per GPa, though a soft crystal's error per GPa can be many times that."}, "notes": ["The slopes leave out spin–orbit coupling, which can change them.", "The remaining notes are on the crystal's structure and ground state.", "The gap in r²SCAN is typically 20 to 30% too narrow, by our tests."], "structure": {"cell": {"a": 5.718, "b": 8.121, "c": 5.782, "beta": 90.16}, "sites": [["Sr", "1a", 0, 0, 0], ["Sr", "1a", 0.4846, 0, 0.507], ["Sr", "1b", 0.4981, 0.5, 0.4436], ["Ca", "1b", 0.9856, 0.5, 0.9306], ["Hf", "2c", 0.4928, 0.2525, 0.9738], ["Hf", "2c", 0.9938, 0.2519, 0.4712], ["O", "1a", 0.5635, 0, 0.9655], ["O", "1a", 0.9202, 0, 0.4485], ["O", "1b", 0.0655, 0.5, 0.5124], ["O", "1b", 0.3994, 0.5, 0.9856], ["O", "2c", 0.2092, 0.2093, 0.757], ["O", "2c", 0.2846, 0.2158, 0.2631], ["O", "2c", 0.7085, 0.2872, 0.6882], ["O", "2c", 0.7877, 0.3009, 0.1794]], "relaxed_in": "r²SCAN", "starting_structure": "a calculated one from the Materials Project"}, "values": {"gap_slope_with_pressure_meV_per_GPa": 9.4, "gap_slope_with_log_volume_eV": -1.56, "least_direct_gap_slope_with_log_volume_eV": -1.56, "hydrostatic_bulk_modulus_GPa": 167}, "ground_state": {"method": "r²SCAN", "program": "dft", "energy_above_hull_meV_per_atom": 8, "band_gap_eV": 4.82, "band_gap_with_spin_orbit_eV": 4.73, "magnetic_order": "none"}, "notes_on_the_results": {"notes": ["With 2% less and more volume (steps of 0.02 in ln V), and the shape and atoms relaxed, the pressure changes by +3.48 and −3.20 GPa, which is a bulk modulus of 167 GPa. Each 1% of volume changes a by 0.33%, b by 0.34% and c by 0.33%, and the angles too.", "The r²SCAN gap changes by +29 meV when squeezed and by −33 meV when stretched, so dE/d ln V is −1.56 eV and dE/dP is 9.4 meV per GPa.", "The gap stays direct, so the least direct gap has nearly the same slope."]}, "run_times": {"this_property": ["r²SCAN relaxation in a fixed cell, 9 runs (20 atoms, 150 k-points): from 28 s (1 step) to 73 s (5 steps) on 16 vCPUs, summing to 7.9 min.", "r²SCAN single point with band energies, 3 runs (20 atoms, 36 k-points, bands at 59 k-points): 19 to 22 s each on 16 vCPUs (Intel Xeon), summing to 62 s.", "Together these used 2.4 vCPU-hours."]}}